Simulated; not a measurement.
{"formula": "Ta2NbWB4", "space_group": "Amm2", "property": "plasma frequency and Fermi velocity", "method": {"name": "r²SCAN", "program": "The DFT code and BoltzTraP2 26.3.1", "known_error": "In our tests on 28 metals, its plasma frequencies missed the measured ones by 13% in the median and were mostly too high, most of all in the magnets Fe and FeSn, at 1.7 and 2.6 times the measured."}, "notes": ["BoltzTraP2 interpolated the bands from 972 irreducible k-points. The sums over the Fermi surface are at 300 K, without spin–orbit coupling. The plasma frequency is Drude's, unscreened. All electrons are taken to have one mean free path λ, which isn't calculated. Correlations that make electrons heavier are left out."], "values": {"plasma_frequency_eV": 5.31, "rms_fermi_velocity_1e5_m_per_s": 6.6, "resistivity_times_mean_free_path_1e-16_ohm_m2": 11.9, "lowest_plasma_frequency_eV": 4.64, "highest_plasma_frequency_eV": 5.84, "resistivity_times_mean_free_path_along_best_axis_1e-16_ohm_m2": 9.92, "resistivity_times_mean_free_path_along_worst_axis_1e-16_ohm_m2": 15.0}, "structure": {"cell": {"a": 6.282, "b": 3.255, "c": 8.623}, "sites": [["Ta", "4c", 0.2522, 0, 0], ["Nb", "2a", 0, 0, 0.2916], ["W", "2b", 0.5, 0, 0.2902], ["B", "2a", 0, 0, 0.5862], ["B", "2b", 0.5, 0, 0.5863], ["B", "4c", 0.2525, 0, 0.7067]], "relaxed_in": "r²SCAN", "starting_structure": "a calculated one, made by putting other elements into a structure from the Materials Project or the Crystallography Open Database and relaxing it with the learned potential PET-OMat"}, "ground_state": {"method": "r²SCAN", "program": "dft", "energy_above_hull_meV_per_atom": 0, "magnetic_order": "none"}, "notes_on_the_results": {"notes": ["The plasma frequency is 5.84 eV along c, 5.39 along a and 4.64 along b, with a root mean square of 5.31. On their own k-mesh, these sums have 0.27 states per eV and atom at the Fermi level.", "The resistivity times λ is 9.92 × 10⁻¹⁶ Ω m² along c, 11.7 along a and 15.0 along b, with a harmonic mean of 11.9."]}, "run_times": {"this_property": ["r²SCAN single point with band energies (8 atoms, 540 k-points, bands at 144 k-points): 20 s on 4 vCPUs (AMD EPYC).", "r²SCAN single point with band energies, 4 runs (8 atoms, 540 k-points): from 9 s (bands at 320 k-points) to 21 s (bands at 972 k-points) on 16 vCPUs (AMD EPYC), summing to 57 s.", "BoltzTraP2, band interpolation and Boltzmann transport, 3 runs (8 atoms, 5 bands): from 9 s (144 irreducible k-points) to 11 s (972 irreducible k-points) on 4 vCPUs (Intel Xeon), summing to 29 s.", "Together these used 18 vCPU-minutes."]}}